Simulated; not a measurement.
{"formula": "CuZnF5", "space_group": "C2/c", "property": "Bader charges", "method": {"name": "r²SCAN, with Bader's analysis of the density", "program": "our DFT code", "known_error": "In our tests on over 100 crystals, our DFT code's and VASP's mean charges of an element differed by 0.01 e in the median, and by about 0.3 e at most, in perchlorates, where our DFT code's match a calculation with all the electrons."}, "notes": ["A Bader charge is not an oxidation state: in a salt it's usually smaller, and in an alloy it also counts how the atoms share the space.", "Our own script averages the atoms' charges, and gives any maximum of the density on a bond between two like atoms of a non-metal or metalloid to those atoms.", "The remaining notes are on the crystal's structure and ground state.", "r²SCAN can choose the wrong magnetic order, or give one to a crystal that really has none."], "caution": "The crystal's structure or ground state is in some doubt; see the notes after the results.", "structure": {"cell": {"a": 8.291, "b": 6.092, "c": 8.312, "beta": 128.44}, "sites": [["Cu", "4c", 0.25, 0.25, 0], ["Zn", "4e", 0, 0.2206, 0.25], ["F", "4e", 0, 0.8438, 0.25], ["F", "8f", 0.1381, 0.2036, 0.1349], ["F", "8f", 0.3086, 0.0519, 0.5327]], "relaxed_in": "r²SCAN", "starting_structure": "a calculated one from the Alexandria database"}, "values": {"mean_charges_e": {"Cu": 1.78, "Zn": 1.59, "F": -0.67}, "mean_basin_volumes_Å3": {"Cu": 7.0, "Zn": 8.6, "F": 13.3}}, "ground_state": {"method": "r²SCAN", "program": "our DFT code", "energy_above_hull_meV_per_atom": 41, "magnetic_order": "antiferromagnetic"}, "notes_on_the_results": {"notes": ["The remaining notes are on the crystal's structure and ground state.", "The crystal's relaxation moved far from the starting structure.", "In its magnetic order, a distortion strains the crystal by up to 1.2% and shifts atoms by up to 0.09 Å, which is averaged out in the structure that is given.", "Without a U, the gap in r²SCAN of a compound with moments on an open d shell can be several times too narrow."]}, "run_times": {"this_property": ["Our DFT code, r²SCAN single point with Bader charges (28 atoms, 120 k-points, spin-polarised): 65 s on 16 vCPUs (AMD EPYC)."]}}